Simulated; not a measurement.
{"formula": "Mg3Zn4Ga4", "space_group": "Immm", "property": "plasma frequency and Fermi velocity", "method": {"name": "r²SCAN", "program": "The DFT code and BoltzTraP2 26.3.1", "known_error": "In our tests on 28 metals, its plasma frequencies missed the measured ones by 13% in the median and were mostly too high, most of all in the magnets Fe and FeSn, at 1.7 and 2.6 times the measured."}, "notes": ["BoltzTraP2 interpolated the bands from 3671 irreducible k-points. The sums over the Fermi surface are at 300 K, without spin–orbit coupling. The plasma frequency is Drude's, unscreened. All electrons are taken to have one mean free path λ, which isn't calculated. Correlations that make electrons heavier are left out."], "values": {"plasma_frequency_eV": 7.04, "rms_fermi_velocity_1e5_m_per_s": 11.6, "resistivity_times_mean_free_path_1e-16_ohm_m2": 12.4, "lowest_plasma_frequency_eV": 4.29, "highest_plasma_frequency_eV": 9.3, "resistivity_times_mean_free_path_along_best_axis_1e-16_ohm_m2": 8.26, "resistivity_times_mean_free_path_along_worst_axis_1e-16_ohm_m2": 26.6}, "structure": {"cell": {"a": 3.364, "b": 4.264, "c": 26.56}, "sites": [["Mg", "2a", 0, 0, 0], ["Mg", "4j", 0.5, 0, 0.3605], ["Zn", "4i", 0, 0, 0.2611], ["Zn", "4j", 0.5, 0, 0.0927], ["Ga", "4i", 0, 0, 0.4529], ["Ga", "4j", 0.5, 0, 0.185]], "relaxed_in": "r²SCAN", "starting_structure": "a calculated one from the Alexandria database"}, "ground_state": {"method": "r²SCAN", "program": "dft", "energy_above_hull_meV_per_atom": 54, "magnetic_order": "none"}, "notes_on_the_results": {"notes": ["The plasma frequency is 9.30 eV along a, 6.62 along b and 4.29 along c, with a root mean square of 7.04. On their own k-mesh, these sums have 0.24 states per eV and atom at the Fermi level.", "The resistivity times λ is 8.26 × 10⁻¹⁶ Ω m² along a, 12.0 along b and 26.6 along c, with a harmonic mean of 12.4."]}, "run_times": {"this_property": ["r²SCAN single point with band energies, 10 runs (11 atoms, 288 k-points): from 12 s (bands at 89 k-points) to 42 s (bands at 1,835 k-points) on 16 vCPUs (AMD EPYC), summing to 4.1 min.", "BoltzTraP2, band interpolation and Boltzmann transport, 4 runs (11 atoms, 8 bands): from 11 s (89 irreducible k-points) to 23 s (1,371 irreducible k-points) on 4 vCPUs (AMD EPYC), summing to 58 s.", "BoltzTraP2, band interpolation and Boltzmann transport (11 atoms, 8 bands, 3,671 irreducible k-points): 61 s on 32 vCPUs (AMD EPYC).", "Together these used 1.7 vCPU-hours."]}}